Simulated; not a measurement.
{"formula": "Er2Co3Si5", "space_group": "C2/c", "property": "electric field gradients and quadrupole couplings", "method": {"name": "r²SCAN", "program": "our DFT code", "known_error": "In our tests on 74 crystals, none a known magnet or with a U, 83 quadrupole couplings lay typically 10% from the measured ones, but small ones can be far off, and in four salts with nearly degenerate d orbitals Fe's Mössbauer splittings were mostly 1.6 to 3 times too large."}, "notes": ["The gradients are for atoms at rest. Vzz is the tensor's principal value of largest size. A coupling is the size of eQVzz/h, for the isotope's tabulated quadrupole moment Q (Stone, IAEA, INDC(NDS)-0833, 2021). A site's number counts its element's sites in the structure's order.", "The gradients are those of the magnetic state, whose order, uneven filling of the orbitals or slight distortion can give a site a gradient or an asymmetry that the structure's symmetry forbids. Where it makes a site's atoms differ, the largest is given. An NQR line leaves out the hyperfine field of that order, which would split it.", "In our tests on five metals of lanthanides with 4f in the core, each relaxed in both codes, our DFT code's and VASP's gradients at atoms other than the lanthanide and Pt differed by up to a quarter, and small ones and their asymmetries by more.", "Any hyperfine field from the 4f moments of Er is left out.", "The remaining notes are on the crystal's structure and ground state.", "Er is calculated as trivalent, with its 4f electrons held in the core, so their moment and levels are left out. Its PAW file is pslibrary's, regenerated with an added f projector that was set by agreement with VASP.", "r²SCAN can give a metal moments that are too large, or that the real one lacks, and can choose the wrong order."], "caution": "Some of these results are doubtful; see the notes after them.", "values": {"sites": {"Er": {"Vzz_1e21_V_per_m2": null}, "Co1": {"Vzz_1e21_V_per_m2": -2.91, "asymmetry": 0.97, "isotope": "59Co", "quadrupole_coupling_size_MHz": 29.6, "highest_NQR_line_MHz": 5.69}, "Co2": {"Vzz_1e21_V_per_m2": -4.32, "asymmetry": 0.64, "Vzz_axis": "at 85° to its shortest bond (to Si)", "isotope": "59Co", "quadrupole_coupling_size_MHz": 43.9, "highest_NQR_line_MHz": 8.99}, "Si1": {"Vzz_1e21_V_per_m2": -2.59, "asymmetry": 0.46}, "Si2": {"Vzz_1e21_V_per_m2": -2.68, "asymmetry": 0.05}, "Si3": {"Vzz_1e21_V_per_m2": 5.04, "asymmetry": 0.27}, "Si4": {"Vzz_1e21_V_per_m2": -4.0, "asymmetry": 0.17}}}, "structure": {"cell": {"a": 10.621, "b": 11.304, "c": 5.443, "beta": 118.58}, "sites": [["Er", "8f", 0.2333, 0.1362, 0.2353], ["Co", "4e", 0, 0.5038, 0.25], ["Co", "8f", 0.099, 0.1384, 0.6273], ["Si", "4e", 0, 0.012, 0.25], ["Si", "4e", 0, 0.2698, 0.25], ["Si", "4e", 0, 0.7144, 0.25], ["Si", "8f", 0.163, 0.401, 0.1652]], "relaxed_in": "r²SCAN", "starting_structure": "a calculated one from the Materials Project"}, "ground_state": {"method": "r²SCAN", "program": "our DFT code", "energy_above_hull_meV_per_atom": 0, "magnetic_order_without_4f_moments": "ferromagnetic", "kind_of_order_is_decided_in_this_method": false}, "notes_on_the_results": {"notes": ["In 10²¹ V/m², Vzz comes out as −3.93 (asymmetry 0.55) at Er. That isn't given as a value, since the 4f electrons are frozen as a round shell, which leaves out their own gradient.", "By Löwdin's projections, Co1's d orbitals hold 8.01 electrons, and dxy + dx²−y² − (dxz + dyz)/2 − dz² is −0.05, with z along the axis of Vzz; Co2's d orbitals hold 8.06 electrons, and dxy + dx²−y² − (dxz + dyz)/2 − dz² is −0.15, with z along the axis of Vzz. These counts move charge from anions to cations, so they compare only between sites with like neighbours, and to about 0.03 electron. A positive imbalance makes Vzz more positive, but uneven p orbitals, which aren't counted, often outweigh it.", "At Si1, Si2, Si3 and Si4, a coarser mesh of k-points may change the gradient by up to a quarter, or by 0.04 × 10²¹ V/m² where it is small.", "Where the asymmetry is near 1, Vzz's sign and axis say little.", "The remaining notes are on the crystal's structure and ground state.", "The crystal's relaxation began in space group Ibam with 20 atoms in the primitive cell, and didn't keep that symmetry.", "The magnetic order is undecided, since an order that lay near or below parallel spins in rougher runs has no final run on this structure."]}, "run_times": {"this_property": ["Our DFT code, r²SCAN single point with electric field gradients, 2 runs (40 atoms, spin-polarised): 5.0 min (120 k-points) and 13 min (225 k-points) on 16 vCPUs (AMD EPYC).", "Our DFT code, r²SCAN single point (40 atoms, 192 k-points, spin-polarised): 9.7 min on 16 vCPUs (AMD EPYC).", "Together these used 7.4 vCPU-hours."]}}